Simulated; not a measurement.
{"formula": "NbSeBr", "space_group": "R3m", "property": "a calculation that gave no result", "of": {"calculation": "a fit to the energies of spin orders", "settings": {"transition": "Curie"}}, "method": {"name": "a fit to the energies of spin orders, for the crystal as relaxed in r²SCAN", "program": "The DFT code for the ground state"}, "notes": ["The remaining notes are on the crystal's structure and ground state.", "r²SCAN can choose the wrong magnetic order, or give one to a crystal that really has none."], "caution": "Some of these results are doubtful; see the notes after them.", "structure": {"cell": {"a": 7.547, "c": 17.775}, "sites": [["Nb", "3a", 0, 0, 0], ["Nb", "9b", 0.1395, 0.8605, 0.8749], ["Se", "3a", 0, 0, 0.7753], ["Se", "9b", 0.1515, 0.8485, 0.6146], ["Br", "3a", 0, 0, 0.2792], ["Br", "9b", 0.1565, 0.8435, 0.1153]], "relaxed_in": "r²SCAN", "starting_structure": "a calculated one from the Materials Project"}, "ground_state": {"method": "r²SCAN", "program": "dft", "energy_above_hull_meV_per_atom": 4, "magnetic_order": "ferromagnetic", "kind_of_order_is_decided_in_this_method": false}, "notes_on_the_results": {"notes": ["Those differ slightly, which adds to the error of any difference between the runs, and can by itself fail a check.", "The calculation in r²SCAN gave no ordering temperature. The couplings were to be fitted to the energies of collinear orders. 13 runs were made, in cells of up to 24 atoms, of which 7 are left out, for moments that changed their sizes or directions. The k-meshes have 32 to 64 points. That leaves too few to fix the couplings, so there are no values. Spins that turn over or change size with their order don't follow a Heisenberg model.", "The remaining notes are on the crystal's structure and ground state.", "The crystal's relaxation began in space group F-43m with 12 atoms in the primitive cell, and didn't keep that symmetry.", "The magnetic order is undecided, since the lowest states are too close to rank with confidence.", "Without a U, the gap in r²SCAN of a compound with moments on an open d shell can be several times too narrow."]}, "run_times": {"this_calculation": ["r²SCAN single point (12 atoms, 4×4×4 k-mesh, spin-polarised): 2.1 min on 4 vCPUs (Intel Xeon).", "r²SCAN single point, 6 runs (24 atoms, spin-polarised): from 49 s to 2.4 min (both of those: 32 k-points) on 16 vCPUs, summing to 9.9 min.", "r²SCAN single point, 3 runs (spin-polarised): from 27 s (12 atoms, 4×4×4 k-mesh) to 58 s (24 atoms, 32 k-points) on 4 vCPUs (Intel Xeon), summing to 2.1 min.", "r²SCAN single point, 3 runs (24 atoms, spin-polarised): from 8 s (32 k-points) to 40 s (36 k-points) on 16 vCPUs, summing to 60 s.", "Together these used 3.2 vCPU-hours."]}}